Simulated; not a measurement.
{"formula": "LaAg8Al4", "space_group": "I4/mmm", "property": "surface energy and work function", "of": {"face": "(1 1 0)", "termination": "half a plane of Al, with 2 Ag at 1.02 Å beneath it as cut"}, "method": {"name": "r²SCAN on a slab", "program": "dft", "known_error": "In our r²SCAN tests, work functions were 0.2 eV too low on average and up to 0.7 (37 faces of 16 crystals), and five elements' mean surface energies within 21% of measurement; compounds' are untested."}, "notes": ["The surface stress is rough: in our test on one face of a metal, it went from 0.8 to 1.9 N/m with the mesh and the thickness.", "The cut leaves half of one plane on each side, and a face that ends in a whole plane can have very different values.", "The cut breaks 28.1 Ag–Ag (2.87 to 3.37 Å), 22.5 Ag–Al (2.71 to 2.85 Å) and 5.6 La–Al (3.57 Å) bonds per nm², for the two new faces together.", "The slab is bare and stoichiometric. A learned potential (PET-OMat) chose its cut and starting positions, from which r²SCAN relaxed it. A reconstruction may have been missed, and no other thickness was tried."], "structure": {"cell": {"a": 9.363, "c": 5.366}, "sites": [["La", "2a", 0, 0, 0], ["Ag", "8i", 0.3465, 0, 0], ["Ag", "8j", 0.2796, 0.5, 0], ["Al", "8f", 0.25, 0.25, 0.25]], "relaxed_in": "r²SCAN", "starting_structure": "a calculated one from the Open Quantum Materials Database", "slab": {"atoms": 52, "thickness_A": 13.2, "surface_cell": {"a": 5.37, "b": 13.24, "gamma": 90.0}}}, "values": {"surface_energy_J_per_m2": 1.2, "work_function_eV": 4.4, "tensile_surface_stress_averaged_over_directions_N_per_m": 1.0, "outer_atoms_move_out_from_slab_middle_A": {"Al": -0.03}}, "ground_state": {"method": "r²SCAN", "program": "dft", "energy_above_hull_meV_per_atom": 0, "magnetic_order": "none"}, "notes_on_the_results": {"notes": ["Another cut of this face gives 1.15 J/m², as the mean of its two sides.", "Another cut of this face gives 1.17 J/m², as the mean of its two sides."]}, "run_times": {"this_property": ["The learned potential PET-OMat, first guess at the structure, which DFT may not use (13 atoms): 8 s on 4 vCPUs (AMD EPYC).", "The learned potential PET-OMat, screening and relaxations of candidate slabs, 3 runs (at most 112 atoms): from 58 s (1 face) to 4.0 min (12 faces) on 16 vCPUs, summing to 6.1 min.", "r²SCAN relaxation in a fixed cell, 2 runs (cell with vacuum): 39 s (39 atoms, 28 k-points, 5 steps) and 4.0 min (78 atoms, 16 k-points, 6 steps) on 16 vCPUs (AMD EPYC).", "r²SCAN relaxation in a fixed cell (39 atoms, 36 k-points, cell with vacuum, 4 steps): 5 s on one H100 GPU.", "r²SCAN single point (39 atoms, 66 k-points, cell with vacuum): 4 s on one H100 GPU.", "r²SCAN single point, 2 runs (13 atoms): 2.6 min (924 k-points) and 3.3 min (896 k-points) on 4 vCPUs (Intel Xeon).", "r²SCAN single point, 4 runs: from 36 s (13 atoms, 1,210 k-points) to 3.1 min (26 atoms, 504 k-points) on 16 vCPUs, summing to 7.9 min.", "r²SCAN relaxation in a fixed cell, 4 runs (cell with vacuum): from 27 s (26 atoms, 49 k-points, 5 steps) to 2.2 min (78 atoms, 18 k-points, 4 steps) on 16 vCPUs (AMD EPYC), summing to 3.7 min.", "r²SCAN single point, 6 runs: from 54 s (26 atoms, 121 k-points, cell with vacuum) to 5.3 min (78 atoms, 32 k-points, cell with vacuum) on 16 vCPUs, summing to 13 min.", "Together these used 9.9 vCPU-hours and 10 s of an H100.", "These runs were for 7 cuts of its faces together."]}}